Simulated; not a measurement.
{"formula": "CdIn2Te4", "space_group": "I-4", "property": "relaxed structure and ground state", "method": {"name": "PBE", "program": "VASP 6.6.1", "in_general": "The crystal is relaxed with density functional theory in VASP, a plane-wave PAW code, using PBE, a GGA functional, with spin. DFT starts from a learned potential's guess (PET-MAD or PET-OMat) where that lies near the starting structure, and from the starting structure too where the guess goes far. A few collinear magnetic orders are tried wherever a moment survives, and the relaxation keeps the starting symmetry unless such an order lowers it. All this is at 0 K, for perfectly ordered crystals, without zero-point energy, spin–orbit coupling, a Hubbard U or long-range dispersion forces. VASP gives the energies, forces and stresses, and our own optimiser moves the atoms and the cell, with the stress corrected for the finite cutoff.", "caveats": ["Spin–orbit coupling, which is left out, may narrow this gap. In our tests on 257 tellurides, pooled over methods from PBE and r²SCAN to hybrids and G₀W₀, it took 0.2 eV off the gap in the median, and up to 0.6."]}, "structure": {"cell": {"a": 6.407, "c": 12.701}, "sites": [["Cd", "2a", 0, 0, 0], ["In", "2b", 0, 0, 0.5], ["In", "2c", 0, 0.5, 0.25], ["Te", "8g", 0.2259, 0.27, 0.6367]], "relaxed_in": "PBE", "starting_structure": "a measured one from the Crystallography Open Database", "before_relaxation": {"space_group": "I-4", "cell": {"a": 6.205, "c": 12.401}, "sites": [["Cd", "2a", 0, 0, 0], ["In", "2b", 0, 0, 0.5], ["In", "2c", 0, 0.5, 0.25], ["Te", "8g", 0.24, 0.26, 0.63]]}}, "values": {"volume_Å3_per_atom": 37.24, "density_g_per_cm3": 5.43, "formation_energy_eV_per_atom": -0.382, "band_gap_eV": 0.82, "least_direct_gap_eV": 0.82, "magnetic_order": "none"}, "measured": ["Measured at an unlisted temperature: a = 6.205 Å and c = 12.401 Å (Hahn et al., Zeitschrift für anorganische und allgemeine Chemie 279, 241, 1955; COD 1537379). The relaxed volume is 9.2% larger. In the measured cell, the relaxed fractional coordinates put every atom within 0.14 Å of its measured place."], "notes_on_the_results": {"notes": ["Relaxed CdIn₂Te₄: space group I-4, 7 atoms in the primitive cell, 37.24 Å³ per atom, 5.43 g/cm³", "Neighbours: Cd has 4 Te at 2.88 Å [CdTe₄ tetrahedron]. In1 has 4 Te at 2.85 Å [InTe₄ tetrahedron, angles 105 to 112°]. In2 has 4 Te at 2.85 Å [InTe₄ tetrahedron, angles 105 to 119°]. Te has 2 In at 2.85 Å and 1 Cd at 2.88 Å.", "Formation energy: −0.382 eV per atom, from hcp Cd (space group P6_3/mmc), tetragonal In (space group I4/mmm) and trigonal Te (space group P3_121).", "Magnetism: no moments survive from a start with parallel spins.", "Band gap (PBE): 0.82 eV, direct, at Γ. Spin–orbit coupling, which is left out, may narrow this gap. In our tests on 257 tellurides, pooled over methods from PBE and r²SCAN to hybrids and G₀W₀, it took 0.2 eV off the gap in the median, and up to 0.6."]}, "run_times": {"this_calculation": ["VASP, PBE single point, 2 runs (7 atoms): 18 s (16 k-points, spin-polarised, light settings) and 27 s (128 k-points) on 16 vCPUs.", "The learned potential PET-OMat, finite-difference Hessian to precondition DFT's relaxation, 2 runs (7 atoms): 6 to 7 s each on 4 vCPUs (AMD EPYC).", "VASP, PBE relaxation, 2 runs (7 atoms): 61 s (36 k-points, 4 steps) and 1.8 min (75 k-points, 3 steps) on 16 vCPUs (AMD EPYC).", "VASP, PBE single point with band energies (7 atoms, 75 k-points, bands at 83 k-points): 68 s on 16 vCPUs (AMD EPYC).", "Together these used 76 vCPU-minutes."]}}